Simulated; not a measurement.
{"step": "MoCp(CO)2(NO)* → MoCp(CO)(NO)* + CO*", "covered_by": "H*, 18 in the cell, or 10.8 a nm²", "abbreviations": {"Cp": "cyclopentadienyl, C5H5"}, "face": "Mo(321)", "about": "Part of a network of reactions for the thermal atomic layer deposition of Mo on itself. The slab was cut from the crystal at rev-vdW-DF2's lattice (a = 3.149 Å), and is 8.2 Å thick, with its lowest 45% of atoms held. It has narrow (110) terraces, between close-packed steps. In rev-vdW-DF2's tests of this slab with Cl, CO and an adatom, a finer k-mesh than the energies' moved an energy of adsorption by up to 0.02 eV (0.9%), a wider cell (where the site was the same) by 0.010 eV (0.5%), and more held layers by 0.007 eV (0.4%), where the percentages are of those energies' mean size.", "method": "Plane-wave PAW DFT in our DFT code. rev-vdW-DF2 made the structures and vibrations, from starts that learned potentials proposed, and r²SCAN+rVV10, optB88-vdW and RPBE are single points on those structures. optB88-vdW is close kin to rev-vdW-DF2, so their agreement shows little. RPBE has no dispersion, so it binds large fragments too weakly, to the slab and to each other. A star marks what is adsorbed. Energies are electronic, with no zero-point energy unless they say so. PET-MAD ran with D3 dispersion. The slab is Mo99, with its lowest 45 atoms held, in a cell of 1.67 nm² by 25 Å, with a dipole correction. Its k-mesh is 2×2 shifted for structures and 2×2 shifted for energies, which are extrapolated from a Gaussian smearing of 0.2 eV. Each energy had a search for lower electronic states. rev-vdW-DF2's also tested for a magnet, and the other methods have spin only where it found one. In a bond or a structure the slab's atoms are marked (s) and the layer's (l), and z is from the slab's highest atom under the layer alone. Atoms count as bonded within 1.22 times the sum of their covalent radii plus 0.1 Å, and hollows of different stacking aren't told apart. Wavenumbers are with the slab held still, so by the reduced mass the stretch of a bond to one of its atoms is too low, by up to about half where that atom is much the lighter. The layer is held still too, so the stretch of a heavy atom's bond to one of its light atoms can be several times too low. The layer's copies are spectators, and whatever the equation names is added to them. Every structure has that same count, which stay whole on the slab but are arranged anew, and its energy is taken against the layer alone, as its own search arranged it, which needn't be the lowest way. What is added can squeeze the spectators into the rest of a small cell, which can cost more than on a wide face at this coverage. Only a metal atom that is added, bare or in a complex, may bond to spectators, and not if one of its ligands is their like. Any other bond to one counts as another species, and so as another step. Whether such a layer would form, or last at a process's temperature, isn't tested here. Each reactant and product is at its lowest found, in a cell of its own with the whole layer. But MoCp(CO)2(NO)* was sought by landing the free molecule, so a lower form may lie behind a barrier. A path may pass through such a form, and the values still count from the given one.", "the_layer_alone_in_rev-vdW-DF2": {"copies_by_their_bonds": {"H to 2 Mo": 9, "H to 3 Mo": 9}}, "search": "The learned potential PET-MAD began 18 scans and 40 guesses with the bonds half made, tried tops in 64 further arrangements of the spectators, and refined the lowest. DFT tried 3 of its lowest paths, and a lower one may exist. Moves between sites, of the spectators too, are taken to be faster than the step.", "known_errors": ["Against 15 barriers of small molecules on Ru, Rh, Ir and NiAl, derived from measurements (three are those of functionals that match molecular beams, one of them RPBE), the mean absolute error was 0.41 eV (46% of the mean size) in rev-vdW-DF2, 0.50 (55%) in r²SCAN+rVV10, 0.35 (39%) in optB88-vdW and 0.16 (18%) in RPBE. On average rev-vdW-DF2 put the 7 from the gas 0.56 eV (77%) too low, the 5 splittings on the surface 0.29 eV (31%) too low and the 3 recombinations 0.28 eV (22%) too high. In rev-vdW-DF2, 29 differences between them of over 0.2 eV (0.87 on average) were 58% off, and 86% had the right sign. So rev-vdW-DF2 missed our pass mark (0.2 eV and 25%, with differences under 50% off and 85% right in sign). RPBE met it. Trends between faces are barely tested. No measured case had a halogen, a precursor or a large ligand, or was on Mo or a silicide.", "In all 26 whole reactions that were checked against tabulated enthalpies (of metal halides, carbonyls and RuO₄), all four methods put the way from the gaseous precursor to the film too far uphill, by a mean 1.6 to 1.9 eV a molecule (47% to 57% of the mean size). Their spread doesn't show this error, and how it's shared among the steps is unknown.", "That check is of clean faces. Among spectators only two values were checked, water's binding among O on Ru and CO's barrier to burning among O on Rh (with 0.44 of a layer, against the measured 0.5), and the mean absolute error was 0.18 eV (20% of the mean size) in rev-vdW-DF2, 0.33 (37%) in r²SCAN+rVV10, 0.18 (21%) in optB88-vdW and 0.27 (30%) in RPBE. These are too few for a pass.", "A lower arrangement may exist. A fragment that is no step's reactant has seldom had such a start.", "Of 161 random states and tops on covered faces, a search twice as long from another seed found one lower by over 0.1 eV for 29 (18%), by 1.12 eV at most, and only a higher one for 25. It found one for 1 of the 2 that had none.", "In 14 random cases with no spin in the narrower cells, VASP's r²SCAN+rVV10 gave the saddles' heights over their two ends within 0.008 eV of this program's on average (1.0% of their mean size), and 0.04 eV at worst."], "outcome": "The top is a saddle that was converged on DFT's forces, with a negative curvature along its mode. DFT relaxations from its two sides gave the structures before and after it. Those could stop at 0.05 eV/Å, so either may be a shelf and no true minimum.", "top_above_the_reactants_eV": {"covered": {"rev-vdW-DF2": 0.43, "r²SCAN+rVV10": 0.33, "optB88-vdW": 0.51, "RPBE": 0.42, "range": "0.18 eV, 43% of their mean size (0.18 eV without RPBE)"}, "clean": {"rev-vdW-DF2": 0.49, "r²SCAN+rVV10": 0.58, "optB88-vdW": 0.49, "RPBE": 0.47}}, "top_above_the_free_molecule_eV": {"covered": {"rev-vdW-DF2": -4.35, "r²SCAN+rVV10": -4.98, "optB88-vdW": -3.9, "RPBE": -0.98, "range": "4.00 eV, 113% of their mean size (1.08 eV without RPBE)", "signs": "agree"}, "clean": {"rev-vdW-DF2": -5.82, "r²SCAN+rVV10": -6.5, "optB88-vdW": -5.58, "RPBE": -2.8}}, "rise_of_the_top_from_the_clean_face_eV": {"rev-vdW-DF2": 1.47, "r²SCAN+rVV10": 1.52, "optB88-vdW": 1.68, "RPBE": 1.82, "range": "0.35 eV, 22% of their mean size (0.21 eV without RPBE)", "signs": "agree"}, "entrance": "PET-MAD pressed the molecule through the layer onto the slab and lifted it off in several ways, and DFT relaxed only the highest point of the lowest one or two, with the height of its centre held and springs that keep its bonds from stretching far, which can raise it. A point whose layer then moved by over 0.8 Å is passed over, so the easiest way in may be lower. It lay 3.6 Å from the slab, and at -0.45 eV against the free molecule in rev-vdW-DF2. So no clear barrier over the gas was seen, but the potential may hide one further in.", "rates": {"about": "By transition-state theory, at kT/h over the highest in free energy of the top and the two sides, with no tunnelling, diffusion or count of equivalent paths. Where two fragments meet, a constant is per site, and is to be multiplied by both coverages. The adsorbate's atoms vibrate harmonically on a rigid slab, with imaginary modes and those under 50 cm⁻¹ raised to that, which understates the entropy of what is loosely bound. They leave out the layer's own vibrations and the entropy of its arrangements. The products apart have no energy here, so no rise to them is counted.", "°C": [200, 300, 400], "forward": {"rev-vdW-DF2_zero_point_change_to_the_top_eV": -0.02, "rev-vdW-DF2_prefactor_over_the_top_at_300_°C_per_s": "8.2e+12", "log10_rate_constant_per_s": {"rev-vdW-DF2": [8.5, 9.3, 9.9], "r²SCAN+rVV10": [9.6, 10.2, 10.7], "optB88-vdW": [7.7, 8.6, 9.3], "RPBE": [8.6, 9.4, 9.9], "range": [1.9, 1.6, 1.4], "range_without_RPBE": [1.9, 1.6, 1.4]}}, "from_the_gas": {"about": "Of an ideal gas that is trapped at every collision, and then either leaves or takes this step, on 15 sites a nm². It assumes a free way to where the path begins, which may be a ready hole in the layer, so the real chance may be orders of magnitude lower.", "collisions_per_site_and_s_at_10_Pa": [5100.0, 4700.0, 4300.0], "log10_chance_per_collision_if_the_way_in_is_free": {"rev-vdW-DF2": [0.0, 0.0, 0.0], "r²SCAN+rVV10": [0.0, 0.0, 0.0], "optB88-vdW": [0.0, 0.0, 0.0], "RPBE": [0.0, -0.1, -0.8], "range": [0.0, 0.1, 0.8], "range_without_RPBE": [0.0, 0.0, 0.0]}}}, "in_rev-vdW-DF2": {"apart": {"MoCp(CO)2(NO)*": "Mo to 5 Mo; C to 3 Mo; O to 2 Mo (×2); C to 4 Mo; O to 3 Mo; N to 3 Mo"}, "along_the_path": {"before": {"eV_against_the_top_on_the_structures_mesh": -0.25, "parting_Mo1–C12_Å": 2.3, "bonded": "Mo to 6 Mo; C to 3 Mo; O to 1 Mo; C to 4 Mo; O to 3 Mo; N to 3 Mo; O to 2 Mo"}, "top": {"eV_against_the_top_on_the_structures_mesh": 0.0, "parting_Mo1–C12_Å": 3.28, "bonded": "Mo to 6 Mo; C to 3 Mo; O to 1 Mo; C to 4 Mo; O to 3 Mo; N to 3 Mo; O to 2 Mo"}, "after": {"eV_against_the_top_on_the_structures_mesh": -0.09, "parting_Mo1–C12_Å": 3.63, "bonded": "Mo to 6 Mo; C to 4 Mo (×2); O to 1 Mo; O to 3 Mo; N to 3 Mo; O to 2 Mo"}}, "at_the_top": {"bonds_to_the_slab_Å": {"Mo1–Mo(s)": [2.83, 2.93, 2.98, 3.0, 3.0, 3.36], "C12–Mo(s)": [1.99, 2.26, 2.69], "O13–Mo(s)": [2.32], "C14–Mo(s)": [2.18, 2.2, 2.28, 2.34], "O15–Mo(s)": [2.19, 2.2, 2.37], "N16–Mo(s)": [2.04, 2.04, 2.51], "O17–Mo(s)": [2.11, 2.32]}, "own_bonds_Å": {"Mo1–C2": 2.32, "Mo1–C4": 2.33, "C2–C4": 1.43, "Mo1–C6": 2.35, "C4–C6": 1.42, "Mo1–C8": 2.34, "C6–C8": 1.42, "Mo1–C10": 2.31, "C2–C10": 1.44, "C8–C10": 1.43, "C12–O13": 1.24, "Mo1–C14": 2.06, "C14–O15": 1.4, "Mo1–N16": 2.13, "N16–O17": 1.47}, "bader_charge_e": -3.06, "bader_charges_e": {"Mo1": 1.02, "C2": -0.14, "C4": -0.12, "C6": -0.1, "C8": -0.12, "C10": -0.16, "C12": 0.21, "O13": -1.13, "C14": -0.42, "O15": -1.06, "N16": -0.76, "O17": -0.7}, "work_function_eV": {"the_layer_alone": 5.09, "with_it": 4.47}, "wavenumbers_cm-1": "25i 77 83 97 128 144 172 190 202 260 298 315 323 340 346 349 383 403 441 448 453 501 505 580 581 594 674 790 805 817 819 836 879 920 933 981 990 1034 1054 1100 1235 1330 1350 1401 1407 1494 3096 3114 3139 3151 3160", "to_the_nearest_spectators_Å": ["C12–H(l) 2.54", "O17–H(l) 2.66", "O17–H(l) 2.66"], "structure_Å": "Mo1 0.00 0.00 1.05; C2 0.21 -1.40 2.88; H3 0.18 -2.48 2.85; C4 -0.90 -0.53 3.12; H5 -1.94 -0.83 3.22; C6 -0.40 0.80 3.22; H7 -1.00 1.69 3.35; C8 1.01 0.77 3.01; H9 1.68 1.63 3.00; C10 1.40 -0.59 2.79; H11 2.43 -0.95 2.71; C12 2.95 1.24 0.34; O13 3.51 1.29 1.44; C14 -1.47 -1.15 0.18; O15 -2.07 -2.30 0.71; N16 -1.19 1.72 0.67; O17 -2.16 2.54 1.40; Mo(s) -0.11 -0.74 -1.68; Mo(s) 2.19 0.68 -1.41; Mo(s) -2.19 0.67 -0.77; Mo(s) 0.11 2.38 -0.76; Mo(s) 2.31 -1.58 -0.04; Mo(s) -0.05 -2.83 0.04; Mo(s) 4.67 2.02 -1.58; Mo(s) 4.79 -0.03 0.03; Mo(s) -2.52 -2.11 -1.61; Mo(s) -2.46 -4.33 -0.02; Mo(s) -1.75 4.08 0.02; Mo(s) -4.05 2.47 0.05; H(l) 4.32 3.35 -0.06; H(l) -3.85 4.31 0.35; H(l) -3.70 0.56 0.48"}}, "doubts": ["Some of these results are doubtful; see the notes after them."], "notes_on_the_results": {"doubts": ["In rev-vdW-DF2 1 of 4 starts of MoCp(CO)2(NO)* didn't stay as they were. The lowest of those became MoCpN(CO)2* + O*, 2.82 eV below the given state, which may be short-lived.", "On PET-MAD 11 of 64 starts of MoCp(CO)2(NO)* on the clean face broke up, so it may split as it lands. Its state is only the lowest that stayed whole."]}, "run_times": ["a search for a fragment's layers with the learned potential PET-MAD (139 atoms): 1,909 s on 16 vCPUs (AMD EPYC).", "anneals by molecular dynamics, and relaxations with a learned potential, and not DFT (117 atoms): 124 s on one shared H100.", "relaxations with a learned potential, and not DFT (117 atoms): 2 s on one shared H100.", "rev-vdW-DF2 relaxation of a slab in our DFT code, 4 runs (117 atoms): 101 to 269 s each on 16 vCPUs (AMD EPYC, Intel Xeon).", "rev-vdW-DF2 single point on a slab in our DFT code, with a search for lower electronic states, 4 runs (117 to 134 atoms): 66 to 902 s each on 16 vCPUs (AMD EPYC).", "a search for a fragment's poses with the learned potential PET-MAD (116 atoms): 891 s on 16 vCPUs (AMD EPYC).", "a search for a step's saddles with the learned potential PET-MAD, 2 runs (116 to 134 atoms): 2,013 to 2,318 s each on 16 vCPUs (AMD EPYC).", "a search for a fragment's poses among spectators with the learned potential PET-MAD (134 atoms): 1,571 s on 16 vCPUs (AMD EPYC).", "rev-vdW-DF2 search for a saddle and its ends in our DFT code, with the learned potential PET-MAD choosing the steps (134 atoms): 4,989 s on 16 vCPUs (AMD EPYC).", "r²SCAN+rVV10 single point on a slab in our DFT code, with a search for lower electronic states, 2 runs (117 to 134 atoms): 314 to 411 s each on 16 vCPUs (AMD EPYC).", "optB88-vdW single point on a slab in our DFT code, with a search for lower electronic states, 2 runs (117 to 134 atoms): 72 to 98 s each on 16 vCPUs (AMD EPYC).", "RPBE single point on a slab in our DFT code, with a search for lower electronic states, 2 runs (117 to 134 atoms): 104 to 182 s each on 16 vCPUs (Intel Xeon).", "rev-vdW-DF2 force constants of an adsorbate by finite differences in our DFT code, 3 runs (134 atoms): 1,134 to 1,479 s each on 16 vCPUs (AMD EPYC)."]}